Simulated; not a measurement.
{"formula": "Pd2GeSi", "space_group": "Pmn2_1", "property": "orbital make-up of the electronic states", "method": {"name": "r²SCAN, with Löwdin's projections of the states", "program": "our DFT code", "known_error": "In our tests on 61 crystals, our DFT code and VASP agreed within 0.05 eV on a centre and 1 point on a share nine times in ten, but another choice of orbitals often changes a share by 10 to 60% of itself, and typically moves a centre by 0.1 eV, or by 0.3 for an early metal's d and 0.7 for a metal's p."}, "notes": ["Our DFT code projects the states on free atoms' orbitals, made orthogonal by Löwdin's method, and our own script averages over energy, so counts and shares are approximate.", "A shell's centre is the mean energy of the middle 80% of its filled states, over all its element's atoms, and its marks are the means around their 10% and 90% points. Its count includes its share of the bonds, so a formally empty shell has one too.", "Energies are from the Fermi level, and states are counted down to −12 eV, or −17 for Ge 4s, Ge 4p and Si 3p. A shell may have gaps between its marks, so its centre is a mean and needn't be a level. Weight in a distant band can pull a mark far out, and the centre too.", "Densities of states are of both spins, and are converged to about 5%, except beside narrow peaks and in dips. Those at the Fermi level are averaged over about 0.1 eV, so beside a steep edge they take in its tail.", "The rest of the states lies in shells that aren't named, such as most elements' outer s, or in no orbital, as between the atoms. Most metals' empty p shells aren't projected on, so their neighbours' counts and shares take in part of that weight."], "values": {"filled_shells": {"Pd 4d": {"electrons_per_atom": 9.2, "centre_eV": -4.33, "lower_mark_eV": -6.4, "upper_mark_eV": -2.5}, "Ge 4s": {"electrons_per_atom": 1.5, "centre_eV": -9.01, "lower_mark_eV": -11.5, "upper_mark_eV": -2.5}, "Ge 4p": {"electrons_per_atom": 2.7, "centre_eV": -4.07, "lower_mark_eV": -7.8, "upper_mark_eV": -1.0}, "Si 3p": {"electrons_per_atom": 2.6, "centre_eV": -4.33, "lower_mark_eV": -7.9, "upper_mark_eV": -1.2}}, "states_at_the_fermi_level_per_eV_per_atom": 0.25, "mean_states_per_eV_per_atom_in_ranges_from_the_fermi_level": {"−1.5 to 0 eV": 0.28, "−0.3 to 0 eV": 0.25, "0 to 0.3 eV": 0.29, "0 to 1.5 eV": 0.33}, "shares_at_the_fermi_level_percent": {"Pd 4d": 32, "Ge 4p": 26, "Si 3p": 22, "Ge 4s": 7, "the rest": 12}, "states_at_the_fermi_level_per_eV_per_atom_of_its_element": {"Pd 4d": 0.16, "Ge 4s": 0.072, "Ge 4p": 0.26, "Si 3p": 0.22}}, "structure": {"cell": {"a": 3.493, "b": 5.707, "c": 6.199}, "sites": [["Pd", "2a", 0, 0.2358, 0], ["Pd", "2a", 0, 0.7576, 0.1181], ["Ge", "2a", 0, 0.5683, 0.7357], ["Si", "2a", 0, 0.0681, 0.3858]], "relaxed_in": "r²SCAN", "starting_structure": "a calculated one from the Open Quantum Materials Database"}, "ground_state": {"method": "r²SCAN", "program": "our DFT code", "energy_above_hull_meV_per_atom": 52, "magnetic_order": "none"}, "notes_on_the_results": {"notes": ["Within 1.5 eV of the Fermi level the density of states, per eV and atom and averaged over about 0.1 eV, is highest (0.45) at the lower end of that range. Within 1.5 eV of the Fermi level it is lowest (0.22) at −0.50 eV."]}, "run_times": {"this_property": ["Our DFT code, r²SCAN single point with density of states (8 atoms, 360 k-points, 2,508-point k-mesh for the density of states): 33 s on 16 vCPUs (AMD EPYC)."]}}